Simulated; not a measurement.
{"material": "amorphous SiO₂/largely crystalline HfO₂ with an oxide layer of Ti, at 10.9×10¹⁴ cations/cm²", "family": "thinner and thicker dipole layers between amorphous silica and largely crystalline hafnia", "design": {"dopant": "Ti", "codopant": null, "share": 50, "cations": 12}, "added_cations_1e14_per_cm2": {"Ti": 10.88}, "method": "Learned potentials made this structure. NEP89 quenched the two films, and PET-MAD relaxed them, and then, with every mass set to 25 u, melted the middle of the stack at 5000 K, held it at 3200 K for 4.5 ps, cooled it to 1400 K in 9 ps and then to 100 K, and relaxed it. r²SCAN at 500 eV (PAW, Γ point, dipole correction) then relaxed it for up to 12 steps, towards 0.12 eV/Å. Atoms tagged 0 stayed where the potentials put them, and those tagged 2 moved as one body. The undoped stacks' and crystalline oxides' values were calculated beforehand in the DFT code, with the same PAW files. A threshold shift is the vacuum step of a blank, which is the same stack with a layer of HfO₂, less this stack's. The blank's layer has as many cations as this one. What HSE06 adds to the blank is taken from a blank with eight. No cell was tested for whether bonds still join the silica to the hafnia.", "check_against_measurements": "At this dose the method failed its check. With La, Al and Y, mean shifts from the blank were 0.37 V off, where predicting no shift gives 0.29, though the three came out in the measured order. From the stack with no layer, which wasn't the check's zero, they were 0.20 V off. The measured values were interpolated or scaled from other doses, and the other elements and quantities are unchecked at this one. Measured with Ti alone, in other stacks: about +0.25 V for 1 nm of its oxide (Maeng et al., Applied Physics Letters 96, 082905, 2010).", "limits": "There is no silicon channel, gate metal or fixed charge, and the layer was put at the interface by hand. The potentials have no explicit long-range electrostatics. PET-MAD's energies favour large dipoles more than r²SCAN's do, so it probably exaggerates differences between layers. The slab's free faces can set its gap. The melt's height is fixed by an assumed volume for each oxide, which the added thickness mostly repeats.", "note": "This is one small glass. Its step scatters from glass to glass by 0.6 to 1.2 V, depending on the layer, so only the mean of many is a prediction. A state's shares are as the DFT code divides it among the atoms, and another division would give other shares.", "zero_of_the_shifts": "The blank only adds HfO₂ to HfO₂, which should shift nothing, yet its vacuum step lies 0.41 ± 0.05 V from that of the stack with no layer, for an unknown cause. So the zero of these shifts is unsure by about that much, and those from the blank were mostly more negative than the measured ones. This layer's mean shift is negative from the blank and positive from the stack with no layer, so the calculation doesn't show which way it moves a threshold.", "threshold_shift_of_all_cells_V": {"mean": -0.198, "standard_error": 0.073, "cells": 126, "mean_from_the_stack_with_no_layer": 0.211}, "r2SCAN": {"vacuum_step_hafnia_less_silica_eV": -1.756, "slab_gap_eV": 2.889, "highest_filled_state_shares": {"O": 0.94, "Si": 0.0, "Hf": 0.05, "Ti": 0.01}, "lowest_empty_state_shares": {"O": 0.21, "Si": 0.01, "Hf": 0.01, "Ti": 0.76}, "threshold_shift_V": -0.315, "largest_force_left_eV_per_angstrom": 0.093, "dopants": {"Ti": {"effective_coordination_number": 4.52, "oxygen_bond_angstrom": 1.882, "share_of_its_oxygens_on_Si": 0.31, "share_of_its_oxygens_on_Hf": 0.51}}, "Si_O_Si_bridges": 42, "oxygens_on_one_Si": 12, "O_O_bonds": 0}, "structure_from_the_learned_potentials": {"cell_angstrom": [10.5, 10.5, 30.0], "elements": "O O O Si O O Si Si O O O O O O Si O O Si Si O O O Si O O Si Si Si Si O O O Si Si O O O O O O O O O Si O Si O O O O O O Si Si Si O Si O Si O Si O O Si O Si Si O O O O O O O Hf Hf O O O Hf O O O Hf O Hf Hf O O O O Hf O Hf O O Hf O Hf O Hf O O Hf O Hf O O O O O O Hf O O O O Hf Hf Hf O O O O O Hf O Hf O O O Hf Hf Hf O O Hf O Hf O O O O O O O O O O O Ti Ti Ti Ti O Ti Ti O O Ti Ti O O Ti O O O O O O O Ti O O O O O Ti Ti O", "tags": "010101000100110001111001111100000010100001110011001100111000000011110011212111122111122221111111211112222122122221112211222111121211211221221121111111111111111111111111111111111111", "positions_angstrom": [[1.491, 1.993, 8.755], [2.124, 4.425, 9.991], [9.067, 2.102, 5.249], [10.434, 8.611, 13.628], [9.126, 8.83, 7.407], [0.764, 3.705, 12.087], [10.117, 4.784, 8.131], [3.852, 3.66, 6.418], [1.049, 8.034, 7.473], [2.79, 7.878, 10.213], [8.272, 7.332, 5.406], [5.706, 0.946, 7.976], [7.527, 2.112, 9.685], [0.288, 10.123, 8.983], [5.2, 6.271, 7.032], [8.322, 10.027, 5.211], [3.523, 3.583, 7.978], [0.788, 0.927, 9.769], [1.498, 3.776, 13.541], [7.754, 5.138, 13.825], [6.575, 9.438, 12.216], [2.605, 4.09, 5.506], [10.39, 8.672, 8.409], [1.964, 0.435, 10.808], [9.559, 8.203, 12.292], [8.567, 2.145, 10.939], [5.966, 9.585, 10.689], [7.633, 4.93, 12.195], [1.323, 4.971, 5.88], [8.034, 4.657, 5.603], [4.728, 7.453, 6.027], [4.507, 6.543, 8.48], [7.152, 0.854, 8.727], [3.943, 8.838, 6.322], [10.095, 4.626, 9.725], [4.949, 4.838, 6.328], [8.385, 6.129, 11.356], [9.481, 3.463, 7.427], [6.614, 1.457, 5.53], [8.233, 0.871, 7.508], [0.058, 4.29, 5.141], [7.164, 10.058, 9.688], [10.07, 1.766, 10.426], [4.021, 7.924, 9.168], [1.112, 4.947, 7.508], [1.286, 8.006, 5.861], [3.703, 1.093, 12.68], [5.377, 8.25, 10.019], [4.82, 10.1, 5.896], [6.773, 6.34, 7.294], [8.359, 3.557, 11.707], [9.894, 7.755, 9.675], [9.26, 3.594, 5.809], [5.319, 1.043, 6.386], [2.658, 3.093, 9.219], [3.519, 6.206, 12.487], [3.487, 0.977, 11.091], [9.29, 6.03, 7.491], [9.034, 8.709, 5.782], [0.013, 8.662, 5.133], [8.076, 6.075, 6.41], [2.578, 8.879, 5.472], [1.52, 6.485, 5.383], [8.101, 0.973, 5.885], [8.257, 0.958, 11.97], [0.799, 4.731, 10.834], [9.682, 7.084, 11.135], [0.601, 6.251, 11.412], [3.565, 8.89, 7.901], [4.25, 2.17, 5.99], [3.608, 2.389, 10.319], [1.466, 8.409, 13.232], [6.842, 5.334, 24.161], [8.802, 0.206, 19.439], [4.13, 5.571, 24.261], [4.611, 9.038, 20.583], [7.52, 8.698, 14.443], [3.291, 9.399, 22.159], [8.728, 6.004, 16.201], [4.246, 1.668, 24.3], [8.154, 0.219, 24.303], [6.701, 7.172, 16.595], [1.588, 6.368, 16.623], [9.492, 9.039, 20.419], [5.377, 3.111, 14.0], [6.911, 7.261, 23.475], [1.348, 3.527, 22.692], [5.208, 7.284, 24.694], [10.427, 3.451, 24.28], [7.869, 5.226, 18.719], [1.578, 1.757, 18.445], [1.215, 3.854, 18.781], [8.445, 9.405, 17.05], [1.85, 10.29, 19.133], [8.224, 1.248, 21.996], [2.916, 8.557, 19.485], [9.504, 9.041, 24.096], [2.084, 3.764, 20.678], [4.017, 5.306, 20.421], [0.376, 8.751, 18.854], [8.554, 2.162, 20.273], [7.97, 8.019, 24.867], [8.257, 6.144, 22.33], [9.12, 5.071, 23.855], [5.637, 1.918, 22.867], [5.093, 1.776, 20.032], [2.66, 2.077, 23.219], [4.84, 5.358, 22.446], [0.752, 10.226, 20.877], [2.276, 4.983, 23.698], [2.924, 10.46, 24.46], [8.429, 8.974, 22.386], [6.332, 3.839, 22.713], [7.021, 4.015, 16.272], [2.501, 6.516, 21.281], [5.056, 3.564, 20.862], [10.203, 6.731, 24.341], [4.119, 8.898, 23.93], [6.425, 6.941, 18.691], [3.566, 5.68, 16.971], [4.577, 3.618, 24.775], [5.438, 10.478, 24.421], [7.965, 3.258, 23.759], [7.277, 1.01, 14.447], [10.487, 7.326, 21.08], [9.0, 5.654, 20.483], [7.817, 3.89, 21.169], [9.331, 1.763, 23.637], [0.12, 5.579, 19.253], [0.152, 0.313, 24.248], [5.618, 8.879, 18.625], [6.278, 2.139, 15.664], [6.774, 0.078, 22.795], [1.427, 7.117, 19.6], [4.177, 1.711, 15.68], [2.823, 7.311, 24.156], [1.633, 0.181, 22.727], [3.111, 10.417, 17.387], [1.239, 6.788, 22.949], [5.744, 8.732, 22.527], [0.236, 1.888, 22.134], [10.426, 5.0, 22.2], [0.781, 8.757, 23.064], [5.961, 0.087, 20.856], [6.101, 0.49, 17.009], [4.963, 9.355, 15.202], [4.833, 5.195, 15.442], [3.91, 7.648, 16.967], [4.126, 8.732, 12.637], [4.729, 0.116, 10.562], [4.761, 5.137, 13.271], [5.58, 8.551, 13.731], [6.788, 5.638, 15.347], [8.624, 4.083, 17.428], [6.946, 1.934, 19.189], [0.157, 5.841, 15.762], [8.34, 8.058, 15.916], [8.132, 7.51, 19.828], [8.255, 2.029, 16.936], [4.579, 9.298, 16.994], [7.741, 0.528, 17.784], [5.037, 5.451, 18.447], [5.738, 6.74, 13.901], [2.754, 7.759, 12.066], [3.528, 0.477, 20.118], [3.128, 4.012, 13.288], [5.219, 7.019, 20.414], [4.453, 2.376, 18.26], [0.772, 4.986, 14.308], [9.816, 10.076, 13.937], [1.743, 2.398, 14.342], [3.668, 2.294, 13.985], [2.615, 5.559, 18.89], [10.349, 4.252, 16.889], [2.542, 3.75, 17.092], [6.014, 4.907, 11.953], [10.072, 7.68, 14.961], [3.109, 1.962, 17.235], [8.077, 10.357, 13.356], [9.697, 3.253, 19.095]]}, "structure_after_r2SCAN": {"cell_angstrom": [10.5, 10.5, 30.0], "elements": "O O O Si O O Si Si O O O O O O Si O O Si Si O O O Si O O Si Si Si Si O O O Si Si O O O O O O O O O Si O Si O O O O O O Si Si Si O Si O Si O Si O O Si O Si Si O O O O O O O Hf Hf O O O Hf O O O Hf O Hf Hf O O O O Hf O Hf O O Hf O Hf O Hf O O Hf O Hf O O O O O O Hf O O O O Hf Hf Hf O O O O O Hf O Hf O O O Hf Hf Hf O O Hf O Hf O O O O O O O O O O O Ti Ti Ti Ti O Ti Ti O O Ti Ti O O Ti O O O O O O O Ti O O O O O Ti Ti O", "tags": "010101000100110001111001111100000010100001110011001100111000000011110011212111122111122221111111211112222122122221112211222111121211211221221121111111111111111111111111111111111111", "positions_angstrom": [[1.491, 1.993, 8.755], [2.121, 4.435, 9.986], [9.067, 2.102, 5.249], [10.428, 8.636, 13.6], [9.126, 8.83, 7.407], [0.738, 3.687, 12.056], [10.117, 4.784, 8.131], [3.852, 3.66, 6.418], [1.049, 8.034, 7.473], [2.777, 7.85, 10.201], [8.272, 7.332, 5.406], [5.706, 0.946, 7.976], [7.513, 2.12, 9.675], [0.276, 10.126, 8.975], [5.2, 6.271, 7.032], [8.322, 10.027, 5.211], [3.523, 3.583, 7.978], [0.779, 0.927, 9.756], [1.479, 3.764, 13.499], [7.75, 5.14, 13.769], [6.564, 9.458, 12.188], [2.605, 4.09, 5.506], [10.39, 8.672, 8.409], [1.957, 0.417, 10.783], [9.555, 8.207, 12.274], [8.563, 2.161, 10.914], [5.956, 9.591, 10.661], [7.606, 4.945, 12.141], [1.323, 4.971, 5.88], [8.034, 4.657, 5.603], [4.728, 7.453, 6.027], [4.507, 6.543, 8.48], [7.152, 0.854, 8.727], [3.943, 8.838, 6.322], [10.09, 4.621, 9.72], [4.949, 4.838, 6.328], [8.366, 6.146, 11.317], [9.481, 3.463, 7.427], [6.614, 1.457, 5.53], [8.233, 0.871, 7.508], [0.058, 4.29, 5.141], [7.169, 10.053, 9.678], [10.064, 1.77, 10.413], [4.011, 7.918, 9.159], [1.112, 4.947, 7.508], [1.286, 8.006, 5.861], [3.687, 1.028, 12.655], [5.362, 8.25, 10.017], [4.82, 10.1, 5.896], [6.773, 6.34, 7.294], [8.343, 3.572, 11.675], [9.906, 7.752, 9.67], [9.26, 3.594, 5.809], [5.319, 1.043, 6.386], [2.652, 3.098, 9.215], [3.466, 6.215, 12.545], [3.476, 0.961, 11.061], [9.29, 6.03, 7.491], [9.034, 8.709, 5.782], [0.013, 8.662, 5.133], [8.076, 6.075, 6.41], [2.578, 8.879, 5.472], [1.52, 6.485, 5.383], [8.101, 0.973, 5.885], [8.255, 0.974, 11.942], [0.791, 4.731, 10.82], [9.678, 7.083, 11.12], [0.588, 6.244, 11.414], [3.565, 8.89, 7.901], [4.25, 2.17, 5.99], [3.586, 2.393, 10.331], [1.466, 8.454, 13.222], [6.711, 5.394, 24.048], [8.701, 0.264, 19.364], [3.999, 5.631, 24.147], [4.497, 9.104, 20.484], [7.508, 8.708, 14.379], [3.161, 9.454, 22.045], [8.667, 6.034, 16.108], [4.115, 1.728, 24.187], [8.023, 0.279, 24.189], [6.677, 7.239, 16.521], [1.504, 6.423, 16.586], [9.408, 9.085, 20.309], [5.346, 3.122, 13.92], [6.78, 7.321, 23.361], [1.217, 3.587, 22.578], [5.077, 7.344, 24.58], [10.296, 3.511, 24.167], [7.78, 5.266, 18.613], [1.472, 1.794, 18.294], [1.119, 3.898, 18.679], [8.407, 9.473, 16.977], [1.758, 10.331, 19.001], [8.077, 1.323, 21.895], [2.832, 8.6, 19.351], [9.373, 9.102, 23.982], [1.918, 3.787, 20.566], [3.959, 5.397, 20.305], [0.279, 8.793, 18.746], [8.461, 2.219, 20.184], [7.839, 8.079, 24.754], [8.126, 6.204, 22.216], [8.989, 5.131, 23.741], [5.506, 1.978, 22.754], [4.983, 1.838, 19.918], [2.529, 2.138, 23.105], [4.709, 5.418, 22.332], [0.662, 10.283, 20.755], [2.145, 5.044, 23.584], [2.794, 10.52, 24.346], [8.298, 9.035, 22.272], [6.201, 3.9, 22.599], [6.95, 4.059, 16.186], [2.408, 6.568, 21.172], [4.943, 3.634, 20.737], [10.072, 6.791, 24.227], [3.988, 8.958, 23.817], [6.35, 7.028, 18.59], [3.5, 5.727, 16.875], [4.446, 3.678, 24.662], [5.307, 10.539, 24.307], [7.834, 3.318, 23.646], [7.252, 1.022, 14.42], [10.398, 7.378, 20.978], [8.913, 5.696, 20.386], [7.706, 3.945, 21.061], [9.2, 1.823, 23.524], [0.031, 5.638, 19.144], [0.021, 0.373, 24.134], [5.537, 8.946, 18.52], [6.232, 2.18, 15.589], [6.643, 0.138, 22.681], [1.34, 7.157, 19.492], [4.155, 1.74, 15.609], [2.692, 7.371, 24.043], [1.502, 0.242, 22.614], [3.029, 10.453, 17.264], [1.108, 6.849, 22.835], [5.613, 8.792, 22.414], [0.085, 1.954, 22.012], [10.298, 5.06, 22.085], [0.65, 8.818, 22.95], [5.838, 0.143, 20.744], [6.026, 0.541, 16.94], [4.958, 9.43, 15.103], [4.772, 5.219, 15.346], [3.889, 7.685, 16.816], [4.125, 8.731, 12.565], [4.734, 0.133, 10.521], [4.74, 5.11, 13.257], [5.568, 8.558, 13.67], [6.778, 5.701, 15.265], [8.536, 4.135, 17.343], [6.845, 2.001, 19.112], [0.107, 5.85, 15.697], [8.321, 8.106, 15.866], [8.067, 7.562, 19.694], [8.188, 2.08, 16.882], [4.507, 9.356, 16.889], [7.661, 0.576, 17.712], [4.967, 5.529, 18.338], [5.756, 6.742, 13.847], [2.733, 7.753, 12.05], [3.411, 0.537, 20.007], [3.104, 3.984, 13.211], [5.159, 7.091, 20.318], [4.331, 2.413, 18.159], [0.787, 4.989, 14.269], [9.805, 10.101, 13.908], [1.725, 2.389, 14.302], [3.639, 2.272, 13.914], [2.546, 5.6, 18.788], [10.275, 4.279, 16.792], [2.469, 3.806, 16.98], [5.988, 4.931, 11.907], [10.05, 7.704, 14.922], [2.996, 2.017, 17.106], [8.061, 10.381, 13.327], [9.611, 3.323, 19.024]]}, "run_times": ["melt and quench of 2 cells with the learned potential PET-MAD, 64 runs (180 atoms): 2,387 to 5,662 s each on 4 vCPUs (AMD EPYC, Intel Xeon).", "r²SCAN relaxation, 128 runs (180 atoms): 97 to 650 s each on 16 vCPUs (AMD EPYC, Intel Xeon).", "HSE06 single point, 4 runs (180 atoms): 464 to 600 s each on 16 vCPUs (AMD EPYC)."]}